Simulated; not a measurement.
{"formula": "NpCu4Al8", "space_group": "I4/mmm", "property": "electric field gradients and quadrupole couplings", "method": {"name": "r²SCAN", "program": "dft", "known_error": "In our tests on 74 crystals, none a known magnet or with a U, 83 quadrupole couplings lay typically 10% from the measured ones, but small ones can be far off, and in four salts with nearly degenerate d orbitals Fe's Mössbauer splittings were mostly 1.6 to 3 times too large."}, "notes": ["The gradients are for atoms at rest. Vzz is the tensor's principal value of largest size. A coupling is the size of eQVzz/h, for the isotope's tabulated quadrupole moment Q (Stone, IAEA, INDC(NDS)-0833, 2021). A site's number counts its element's sites in the structure's order.", "Spin–orbit coupling is left out, which can move the gradients at and beside Np. In our tests it moved some heavy elements' by next to nothing, and Bi's in Bi₂Se₃ by over half.", "The gradients are those of the magnetic state, whose order, uneven filling of the orbitals or slight distortion can give a site a gradient or an asymmetry that the structure's symmetry forbids. Where it makes a site's atoms differ, the largest is given. An NQR line leaves out the hyperfine field of that order, which would split it.", "The remaining notes are on the crystal's structure and ground state.", "A partly filled 5f shell has several states in r²SCAN, and a calculation can end in one that is up to 0.1 eV per atom above the lowest, with another gap and another ranking of the magnetic orders. In our tests, r²SCAN's volumes for metals with moments on uranium, plutonium or americium ran from 6% too small to 15% too large.", "The ground state's moments on neptunium are the spins alone, without the orbital moments that spin–orbit coupling brings. The real moments on neptunium, and their order, may be quite different, and in many such metals they vanish.", "DFT can miss strong correlation in the 5f bands of neptunium, so the real states at the Fermi level may be quite different.", "r²SCAN can give a metal moments that are too large, or that the real one lacks, and can choose the wrong order."], "caution": "Some of these results are doubtful; see the notes after them.", "values": {"sites": {"Np": {"Vzz_1e21_V_per_m2": null}, "Cu": {"Vzz_1e21_V_per_m2": -2.47, "asymmetry": 0.74, "isotope": "63Cu", "quadrupole_coupling_size_MHz": 13.1, "highest_NQR_line_MHz": 7.14}, "Al1": {"Vzz_1e21_V_per_m2": 1.52, "asymmetry": 0.59, "isotope": "27Al", "quadrupole_coupling_size_MHz": 5.39, "highest_NQR_line_MHz": 1.53}, "Al2": {"Vzz_1e21_V_per_m2": 1.54, "asymmetry": 0.23, "isotope": "27Al", "quadrupole_coupling_size_MHz": 5.44, "highest_NQR_line_MHz": 1.62}}}, "structure": {"cell": {"a": 8.779, "c": 5.072}, "sites": [["Np", "2a", 0, 0, 0], ["Cu", "8f", 0.25, 0.25, 0.25], ["Al", "8i", 0.3477, 0, 0], ["Al", "8j", 0.2803, 0.5, 0]], "relaxed_in": "r²SCAN", "starting_structure": "a calculated one from the Materials Project"}, "ground_state": {"method": "r²SCAN", "program": "dft", "energy_above_hull_meV_per_atom": 0, "magnetic_order": "antiferromagnetic"}, "notes_on_the_results": {"notes": ["In 10²¹ V/m², Vzz comes out as +6.21 (asymmetry 0.05) at Np. That isn't given as a value, since the f shell may be partly filled, and this calculation can't be relied on for which of its orbitals are filled.", "At Cu, a coarser mesh of k-points changes the gradient by 6%.", "By Löwdin's projections, Cu's d orbitals hold 9.69 electrons, and dxy + dx²−y² − (dxz + dyz)/2 − dz² is −0.03, with z along the axis of Vzz. These counts move charge from anions to cations, so they compare only between sites with like neighbours, and to about 0.03 electron. A positive imbalance makes Vzz more positive, but uneven p orbitals, which aren't counted, often outweigh it.", "At Al1 and Al2, a coarser mesh of k-points may change the gradient by up to a quarter, or by 0.04 × 10²¹ V/m² where it is small."]}, "run_times": {"this_property": ["r²SCAN single point with electric field gradients, 2 runs (26 atoms, spin-polarised): 45 s (128 k-points) and 1.9 min (240 k-points) on 16 vCPUs (AMD EPYC).", "r²SCAN single point (26 atoms, 240 k-points, spin-polarised): 67 s on 16 vCPUs (AMD EPYC).", "Together these used 61 vCPU-minutes."]}}